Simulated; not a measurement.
{"formula": "BaIn3Ge", "space_group": "I4mm", "property": "optical response and colour of a metal", "method": {"name": "r²SCAN", "program": "dft", "known_error": "In our tests on 21 metals, its reflectance near 633 nm missed the measured one by 4 percentage points in the median, but by 19 to 28 in copper, TiN and AuAl₂, and in an earlier test by 38 in VN."}, "notes": ["The spectrum is that of independent particles, without local fields or spin–orbit coupling. The free electrons' damping isn't calculated, but taken as 0.1 eV. The transitions between bands are smeared by 0.1 eV, and their lifetimes, which would smooth peaks and dips, are left out.", "A reflectance is a flat surface's at normal incidence, and the colour is that of its mirror reflection in daylight. They and ε are means over polarisations. The film is free-standing and has that mean ε, and the sunlight is AM1.5G. The sphere is far smaller than the wavelength, and a value for a range is a mean over photon energy.", "The lowest plasmon is taken as the first energy at which ε₁ rises through zero with an ε₂ under 2, or under 5 if that zero is sharp. The strongest peak of energy loss can lie far higher. Over 8 eV ε₁ often grazes zero, so the plasmon can be many eV wide, and another zero could have counted. Its energy hasn't been tested against measurement."], "values": {"unscreened_plasma_energy_of_free_electrons_eV": 4.06, "least_unscreened_plasma_energy_over_polarisations_eV": 1.85, "polarisation_of_plasmon_and_onset": "across c", "lowest_plasmon_eV": 10.94, "interband_onset_eV": null, "reflectance_percent": {"450 nm": 63, "550 nm": 63, "633 nm": 61, "650 nm": 61}, "permittivity_at_633_nm": {"ε1": -2.1, "ε2": 27}, "interband_ε2": {"0.5 eV": 37, "0.75 eV": 61, "1 eV": 36, "1.25 eV": 29, "1.5 eV": 27, "2 eV": 27, "3 eV": 13, "5 eV": 5.0}, "plasmonic_quality_−ε1/ε2_at_633_nm": 0.08, "colour_CIELAB": {"L*": 83, "a*": -1, "b*": 0, "C*": 2}, "sunlight_absorbed_by_an_opaque_piece_percent": 37, "daylight_through_a_10_nm_film_percent": 16, "width_of_hyperbolic_range_eV": 0.0, "absorption_of_a_small_sphere_in_water_um2_per_um3": {"400 to 700 nm": 13, "700 to 1350 nm": 3.9}, "mean_interband_ε2_from_800_to_2500_nm": 38}, "structure": {"cell": {"a": 5.077, "c": 11.135}, "sites": [["Ba", "2a", 0, 0, 0], ["In", "2a", 0, 0, 0.3792], ["In", "4b", 0, 0.5, 0.2415], ["Ge", "2a", 0, 0, 0.6218]], "relaxed_in": "r²SCAN", "starting_structure": "a calculated one from the Alexandria database"}, "ground_state": {"method": "r²SCAN", "program": "dft", "energy_above_hull_meV_per_atom": 47, "magnetic_order": "none"}, "notes_on_the_results": {"notes": ["The free electrons' plasma energy is 4.06 eV (4.8 across c and 1.8 along c). The plasmon is given for light polarised across c, where the crystal conducts best. With the transitions between bands, the lowest plasmon lies at 10.94 eV, where that polarisation's ε₁ rises through zero and ε₂, with the free electrons' part, is 0.27.", "Up to 8 eV, the mean ε₂ of the transitions between bands has a local peak of 61 at 0.8 eV. For light polarised across c, the ε₂ of the transitions between bands is already over 1 at 0.3 eV, the lowest energy that is looked at, so no onset is given. A clear window, in which it stays under 1 just above the plasmon, is looked for only where the plasmon lies under 5 eV.", "At 633 nm, by axis, ε is −6.3 + 24i across c and 6.3 + 34i along c. Depending on the polarisation, it reflects 62% across c and 59% along c, a contrast of 2 points by the unrounded values.", "The absorption of a small sphere of it in water has no strong, clear peak between 0.5 and 5 eV, but rises to 98 μm² per μm³ by 5 eV. The sphere's plasmon needs ε₁ near −3.5 and a small ε₂.", "From 0.3 eV, the lowest energy that is looked at, to 2.20 eV, ε₁ is negative for one polarisation and positive for another. But to count as hyperbolic it has to be larger in size than ε₂ in both, and no such range is 0.05 eV wide. Within that stretch it comes nearest at 0.42 eV, where ε is −66 + 75i across c and 21 + 23i along c.", "The remaining notes are on the crystal's structure and ground state.", "The crystal's relaxation began in space group Imm2 with 5 atoms in the primitive cell, and ended within 0.03 Å of the higher symmetry of space group I4mm."]}, "run_times": {"this_property": ["r²SCAN single point with independent-particle optics (5 atoms, 400 k-points, 200-point k-mesh for the optics, 78 bands, k·p interpolation between the k-points): 46 s on 4 vCPUs (AMD EPYC)."]}}